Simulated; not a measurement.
{"formula": "Sn4As3", "space_group": "R-3m", "property": "the optical frequencies, with the atoms that move in each", "method": {"name": "lattice dynamics at Γ, starting from the crystal as relaxed in r²SCAN0", "program": "our DFT code", "run_in": "r²SCAN0", "as_run": ["Our DFT code calculated the vibrations at Γ from displacements in r²SCAN0, for the relaxed crystal. No second code here has checked a metal's vibrations in a hybrid."], "in_general": "The harmonic frequencies at the zone centre of the primitive cell are calculated in the ground state's own method and magnetic order, for a metal or an insulator. They leave out the longitudinal shift, anharmonicity and the rest of the zone, so they can't show that a crystal is stable. Against 15 or more crystals' measurements, r²SCAN's and HSE06's highest frequency was typically 2 or 3% off, more if soft. Our DFT code gives the force constants, or VASP the forces on displaced atoms, from which our own scripts take them. The scripts impose the crystal's symmetry and the acoustic sum rule, and find the modes."}, "structure": {"cell": {"a": 4.078, "c": 36.995}, "sites": [["Sn", "6c", 0, 0, 0.1342], ["Sn", "6c", 0, 0, 0.29], ["As", "3a", 0, 0, 0], ["As", "6c", 0, 0, 0.4309]], "relaxed_in": "r²SCAN0", "starting_structure": "a calculated one from the Materials Project"}, "values": {"lowest_optical_vibration_at_Γ_in_cm⁻¹": 24, "highest_vibration_at_Γ_without_the_longitudinal_shift_in_cm⁻¹": 184}, "notes_on_the_results": {"notes": ["Our DFT code calculated the vibrations at Γ from displacements in r²SCAN0, for the relaxed crystal. No second code here has checked a metal's vibrations in a hybrid.", "Optical vibrations at Γ in cm⁻¹, each with the element that has the largest share of its kinetic energy: 24 (×2, 79% Sn), 51 (×2, 69% Sn), 56 (69% Sn), 79 (×2, 97% Sn), 80 (61% Sn), 118 (×2, 80% As), 122 (76% As), 140 (93% Sn), 170 (×2, 65% As), 172 (×2, 67% As), 184 (61% As), 184 (54% As).", "Each element's frequency in cm⁻¹, if one of its atoms moved in every primitive cell, all in step, with the other atoms held, as a root mean square over sites and directions: Sn 99 and As 132. The root mean square of all the frequencies at Γ, with the three acoustic ones as zero, is 114 cm⁻¹."]}, "run_times": {"this_calculation": ["Our DFT code, r²SCAN0 finite-difference Γ-point phonons with their ground state (7 atoms, 675 k-points): 41 min on 32 vCPUs (AMD EPYC).", "Our DFT code, r²SCAN single point with band energies (7 atoms, 338 k-points, bands at 140 k-points): 16 s on 4 vCPUs (Intel Xeon).", "Together these used 22 vCPU-hours."]}}